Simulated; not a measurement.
{"formula": "Y3CuO6", "space_group": "P-1", "property": "Seebeck coefficient against doping and temperature", "of": {"carriers": "holes"}, "method": {"name": "Boltzmann equation at a constant relaxation time, on HSE06's bands with spin–orbit coupling, as our own script fitted them to its levels and r²SCAN's", "program": "The DFT code and BoltzTraP2 26.3.1"}, "notes": ["BoltzTraP2 interpolated the bands from 653 k-points that symmetry leaves distinct, and misses further points near the edges by about 1 meV.", "Each mass is that of one parabolic band with as many holes and the same conductivity or Seebeck coefficient.", "While one sign of carrier conducts, the coefficient depends on how the relaxation time changes with energy, and not on its length. The second set of values has scattering in proportion to the density of states, which in doped crystals missed measurements by more, nearly always falling short, and sometimes had the wrong sign.", "Doping only moves the Fermi level in the static crystal's bands, which is crude at 10²¹ per cm³. Phonon drag and polarons are left out, and whether the crystal can be so doped or so heated isn't calculated.", "The remaining notes are on the crystal's structure and ground state.", "In our tests on oxides and fluorides of Cu or Ag that is beyond divalent, the gap in r²SCAN was typically 45 to 65% narrower than HSE06's, which may itself be too wide."], "caution": "Some of these results are doubtful; see the notes after them.", "values": {"net_doping_per_cm3": [1e+18, 1e+19, 1e+20, 1e+21], "seebeck_coefficient_microvolt_per_K": {"300 K": [697, 499, 300, 100], "600 K": [745, 546, 347, 146], "900 K": [778, 579, 381, 183]}, "seebeck_coefficient_with_scattering_by_density_of_states_microvolt_per_K": {"300 K": [704, 506, 309, 110], "600 K": [741, 543, 343, 133], "900 K": [757, 558, 359, 152]}, "seebeck_coefficient_by_axis_microvolt_per_K": {"best conducting": {"300 K": [695, 496, 297, 96], "600 K": [738, 540, 340, 137], "900 K": [766, 567, 368, 168]}, "second": {"300 K": [740, 541, 342, 139], "600 K": [792, 593, 394, 192], "900 K": [831, 632, 434, 238]}, "third": {"300 K": [702, 505, 310, 155], "600 K": [879, 681, 485, 297], "900 K": [924, 726, 527, 318]}}, "conductivity_over_relaxation_time_1e18_per_ohm_m_s": {"300 K": [0.019, 0.19, 1.9, 18], "600 K": [0.017, 0.17, 1.7, 17], "900 K": [0.015, 0.15, 1.5, 14]}, "conductivity_over_relaxation_time_by_axis_1e18_per_ohm_m_s": {"best conducting": {"300 K": [0.052, 0.52, 5.2, 50], "600 K": [0.047, 0.47, 4.7, 44], "900 K": [0.039, 0.39, 3.9, 35]}, "second": {"300 K": [0.0029, 0.029, 0.3, 3.9], "600 K": [0.0039, 0.039, 0.4, 4.5], "900 K": [0.0043, 0.043, 0.43, 4.6]}, "third": {"300 K": [0.0006, 0.006, 0.059, 0.6], "600 K": [0.00096, 0.0096, 0.098, 1.3], "900 K": [0.0017, 0.017, 0.17, 2.0]}}, "fermi_level_below_the_valence_band_top_eV": {"300 K": [-0.16, -0.1, -0.03, 0.06], "600 K": [-0.35, -0.23, -0.11, 0.04], "900 K": [-0.56, -0.38, -0.2, 0.0]}, "conductivity_mass_in_electron_masses": {"300 K": [1.5, 1.5, 1.5, 1.6], "600 K": [1.6, 1.6, 1.6, 1.7], "900 K": [1.9, 1.9, 1.9, 2.0]}, "seebeck_mass_in_electron_masses": {"300 K": [4.8, 4.8, 4.7, 3.6], "600 K": [3.5, 3.5, 3.4, 2.9], "900 K": [3.0, 3.0, 3.0, 2.8]}, "highest_power_factor_over_relaxation_time_1e10_W_per_m_K2_s": {"300 K": 24, "600 K": 37, "900 K": 47}, "doping_at_that_power_factor_per_cm3": {"300 K": 4e+20, "600 K": 7e+20, "900 K": 1e+21}, "seebeck_coefficient_at_that_power_factor_microvolt_per_K": {"300 K": 177, "600 K": 183, "900 K": 183}, "gap_of_these_bands_eV": 2.26}, "structure": {"cell": {"a": 3.579, "b": 5.394, "c": 6.826, "alpha": 91.11, "beta": 102.29, "gamma": 91.53}, "sites": [["Y", "1a", 0, 0, 0], ["Y", "2i", 0.3908, 0.468, 0.73], ["Cu", "1b", 0, 0, 0.5], ["O", "2i", 0.1236, 0.8049, 0.302], ["O", "2i", 0.1499, 0.2904, 0.388], ["O", "2i", 0.4798, 0.7428, 0.9788]], "relaxed_in": "r²SCAN", "starting_structure": "a calculated one from the Open Quantum Materials Database"}, "ground_state": {"method": "r²SCAN", "program": "dft", "energy_above_hull_meV_per_atom": 20, "magnetic_order": "none"}, "notes_on_the_results": {"notes": ["The bands are r²SCAN's, corrected by a fit to HSE06's own levels at 75 k-points. Near the edges the fit misses a point that is left out of it by about 8 meV, on average.", "The bands have a gap of 2.26 eV, against a gap of 1.13 eV in r²SCAN with spin–orbit coupling.", "Within 0.3 eV of their top, the valence bands have maxima at Γ (one valley) and at a point near k = (0.16, 0.1, 0.18) (2 valleys, 0.23 eV lower). Here k is in the reciprocal axes of the conventional cell. Valleys with a barrier of under 15 meV between them count as one.", "The values without an axis are for grains of all orientations side by side. In so low a symmetry the axes are the conductivity's principal ones, which are found anew at each doping and temperature. It can conduct under 5% as well along the third as it does at best, so the coefficient there is of little use.", "The highest power factor is sought among the dopings of 10¹⁷ to 10²¹ per cm³ that give the coefficient the carriers' own sign, and leave the Fermi level within 0.5 eV of the gap. At 900 K it is still rising at one of those limits."], "on_the_method": {"known_error": "In our only tests with gaps over 1 eV in r²SCAN, on three oxides and TiCoSb, whose gaps reach 2.2 eV, it fell short of all 14 measured coefficients, typically by a third."}}, "run_times": {"this_property": ["r²SCAN+SOC single point with band energies, 7 runs (10 atoms, 84 k-points): from 13 s (bands at 22 k-points) to 32 s (bands at 157 k-points) on 16 vCPUs (AMD EPYC), summing to 2.5 min.", "Gaussian-process model of a hybrid's correction to the bands, 4 runs: 3 to 5 s each on 4 vCPUs, summing to 16 s.", "HSE06+SOC single point with band energies, 3 runs (10 atoms, 36 k-points, light settings): from 65 s (bands at 17 k-points) to 85 s (bands at 21 k-points) on 16 vCPUs (AMD EPYC), summing to 3.8 min.", "BoltzTraP2, band interpolation and Boltzmann transport (10 atoms, 8 bands, 653 irreducible k-points): 11 s on 4 vCPUs (Intel Xeon).", "BoltzTraP2, band interpolation and search for valleys (10 atoms, 8 bands, 653 irreducible k-points): 7 s on 4 vCPUs (Intel Xeon).", "Together these used 1.7 vCPU-hours."]}}